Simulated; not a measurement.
{"formula": "MnGa2S4", "space_group": "P-42m", "property": "magnetic ordering temperature, exchange couplings and magnons", "method": {"name": "r²SCAN fit to collinear orders' energies, with a classical Monte Carlo", "program": "The DFT code and UppASD 6.0.2", "known_error": "On insulators in our tests, it came within a quarter of the measured ordering temperature for 8 of 17, and was mostly too high."}, "notes": ["The couplings are from the energies of collinear orders, with the relaxed crystal held. 16 runs were made, in cells of up to 28 atoms. The k-meshes have 16 to 36 points.", "The magnons are from linear spin-wave theory without anisotropy.", "The Curie–Weiss temperature is much rougher than an ordering temperature, and can have the wrong sign where couplings compete.", "A coupling's neighbours are the number of such pairs that an atom of its first site has, on average.", "With the same couplings, quantum spins S would have mean-field and Curie–Weiss temperatures (S + 1)/S times as large as these classical ones.", "For Cr, Mn, Fe and Ni, r²SCAN's couplings are about 1.2 to 2.2 times too strong (judging by Alaei et al., arXiv:2504.15764). Classical spins order too low, which partly hides that in the temperature.", "The remaining notes are on the crystal's structure and ground state.", "r²SCAN can choose the wrong magnetic order, or give one to a crystal that really has none."], "caution": "The crystal's structure or ground state is in some doubt; see the notes after the results.", "structure": {"cell": {"a": 5.189, "c": 5.627}, "sites": [["Mn", "1a", 0, 0, 0], ["Ga", "2f", 0.5, 0, 0.5], ["S", "4n", 0.2627, 0.2627, 0.2559]], "relaxed_in": "r²SCAN", "starting_structure": "a calculated one from the Alexandria database"}, "values": {"neel_temperature_K": 31, "mean_field_temperature_K": 38, "curie_weiss_temperature_K": -65, "model_keeps_the_order": true, "magnon_bandwidth_meV": 4.7, "fastest_magnon_speed_km_per_s": 3.4, "slowest_magnon_speed_km_per_s": 2.6, "mean_spins_with_what_they_induce_μB": {"Mn": 5.0}, "chief_couplings": [{"pair": "Mn–Mn", "distance_Å": 5.19, "neighbours": 4, "spins": "opposed", "J_meV": -1.04}, {"pair": "Mn–Mn", "distance_Å": 5.63, "neighbours": 2, "spins": "parallel", "J_meV": -0.92}, {"pair": "Mn–Mn", "distance_Å": 7.34, "neighbours": 4, "spins": "parallel", "J_meV": -0.45}, {"pair": "Mn–Mn", "distance_Å": 7.65, "neighbours": 8, "spins": "opposed", "J_meV": -1.15}, {"pair": "Mn–Mn", "distance_Å": 9.25, "neighbours": 8, "spins": "parallel", "J_meV": 0.02}]}, "measured": ["Measured on MnGa2S4 (alpha, monoclinic, C2/c): Curie-Weiss temperature -50 K.", "Measured on MnGa2S4 (alpha, monoclinic, C2/c): Néel temperature 23.5 K."], "ground_state": {"method": "r²SCAN", "program": "dft", "energy_above_hull_meV_per_atom": 10, "magnetic_order": "antiferromagnetic"}, "notes_on_the_results": {"notes": ["They are fitted to E = −Σ J e·e over pairs of unit vectors, so a positive J favours parallel spins. There are 5 couplings, out to 9.2 Å, which take in those of longer bonds. The fit misses the energies by 0.03 meV per spin, where those energies span 13 meV per spin.", "All of one atom's couplings add up to: Mn +9.91 meV. In such a sum each counts as positive where it favours this order. In the model, parallel spins lie 13 meV per spin above this order, with the structure held.", "In the model this order is stable against every small turn, so no spiral, canting or other order lies lower.", "The remaining notes are on the crystal's structure and ground state.", "The crystal lies 10 meV per atom above another structure of this formula, one from the Materials Project in space group I-4.", "Without a U, the gap in r²SCAN of a compound with moments on an open d shell can be several times too narrow."]}, "run_times": {"this_property": ["r²SCAN single point, 16 runs (spin-polarised): from 9 s (14 atoms, 3×3×3 k-mesh) to 35 s (28 atoms, 18 k-points) on 4 vCPUs (AMD EPYC), summing to 5.1 min.", "UppASD, classical Heisenberg Monte Carlo temperature scan with the model's ground state and spin waves (2 spins and 26 couplings per cell, supercells of some thousands of spins): 22 s on 16 vCPUs (AMD EPYC).", "Together these used 26 vCPU-minutes."]}}